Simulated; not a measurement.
{"material": "InSe on WSeS", "family": "stacked monolayers of unlike semiconductors", "design": {"first": "WSeS", "second": "InSe"}, "what": "The band offsets of one monolayer on another. The barrier for an electron is the second sheet's conduction edge less the first's, and for a hole the first's valence edge less the second's. Where a sheet's two faces are of different elements, the one named last faces the other sheet. A polar sheet's free structure may be given either way up. No sheet's stability was tested. Structures are Cartesian, in Å.", "method": "Each free sheet is relaxed in r²SCAN+rVV10 within its structure type, after a rough relaxation in PBEsol. Its band edges against the vacuum are HSE06's, with r²SCAN's shift by spin–orbit coupling. A slightly strained common cell, relaxed in r²SCAN+rVV10, adds the dipole that joining makes. It stands for a twisted or incommensurate stack, on which the spacing and binding depend. The sheets' mixing of states and screening of each other are left out, as are excitons, and an alloy is one ordered cell. All is in VASP, without spin polarisation.", "check_against_measurements": {"summary": "No barrier for electrons was scored against a measurement in this family. Five between dichalcogenides of Mo, W or Pt were missed by 0.07 eV on average (Baranowski 2017, Li 2021, Catanzaro 2023, Zhao 2024, Zhang 2025). The one that was found for another sheet, from MoS₂ into BN, is converted from two measurements for holes that disagree (Xing 2020, Huberich 2026), and the calculation is 1.3 eV under their mean. The barrier for holes failed its check, mostly through doubtful measurements that it missed by up to 2.8 eV, as from WSe₂ into SnS₂ (Zribi 2019). It was 0.4 to 0.5 eV too small into BN from three dichalcogenides (Ulstrup 2019, Sushko 2020, Magorrian 2022), and 0.4 too large from MoSe₂ into PbI₂ (Xiao 2020). From WS₂ into GaS it is 0.97 eV, against 0.58 for stoichiometric GaS and 0.92 for a sulphur-poor film (Lu 2021). The least change below is a guess from those misses. No binding energy was checked.", "properties": {"barrier for electrons": {"bar": "unchecked", "least_change_taken_as_resolved": "0.6 eV"}}, "failed": {"barrier for holes": "an error in a change of 1.12 eV, against a bar of 0.35 and 1.07 for predicting no change, mostly through three doubtful measurements among nine"}}, "caution": "Some of these results are doubtful; see the notes after them.", "first": {"name": "WSeS", "formula": "WSeS", "structure_type": "trigonal prisms, like MoS₂", "edges_against_the_facing_vacuum_eV": {"r2SCAN": {"valence": -5.966, "conduction": -4.127}, "HSE06": {"valence": -6.168, "conduction": -3.981}, "HSE06_with_spin_orbit_shift": {"valence": -5.938, "conduction": -4.034}}, "edges_in_this_cell's_zone": ["K", "K"], "gap_eV": 1.904, "least_direct_gap_eV": 1.904, "vacuum_rise_from_far_to_facing_side_eV": 0.709, "before_relaxing": {"symbols": ["S", "W", "Se"], "cell": [[3.1702, 0.0, 0.0], [-1.5851, 2.745474, 0.0], [0.0, 0.0, 17.387262]], "positions": [[0.0, 1.830316, 7.0], [0.0, 0.0, 8.583144], [0.0, 1.830316, 10.387262]]}, "relaxed": {"symbols": ["S", "W", "Se"], "cell": [[3.237731, 0.0, 0.0], [-1.618866, 2.803957, 0.0], [0.0, 0.0, 17.230382]], "positions": [[-0.0, 1.869305, 7.0], [-0.0, 0.0, 8.529773], [-0.0, 1.869305, 10.230382]]}}, "second": {"name": "InSe", "formula": "InSe", "structure_type": "like GaSe, with pairs of bonded cations", "edges_against_the_facing_vacuum_eV": {"r2SCAN": {"valence": -6.247, "conduction": -4.191}, "HSE06": {"valence": -6.51, "conduction": -4.098}, "HSE06_with_spin_orbit_shift": {"valence": -6.481, "conduction": -4.092}}, "edges_in_this_cell's_zone": ["0.26 Å⁻¹ from Γ", "Γ"], "gap_eV": 2.388, "least_direct_gap_eV": 2.426, "vacuum_rise_from_far_to_facing_side_eV": 0.0, "before_relaxing": {"symbols": ["Se", "In", "In", "Se"], "cell": [[4.0348, 0.0, 0.0], [-2.0174, 3.494239, 0.0], [0.0, 0.0, 19.238218]], "positions": [[0.0, 2.329493, 7.0], [0.0, 0.0, 8.199109], [0.0, 0.0, 11.039109], [0.0, 2.329493, 12.238218]]}, "relaxed": {"symbols": ["Se", "In", "In", "Se"], "cell": [[4.011502, 0.0, 0.0], [-2.005751, 3.474063, 0.0], [0.0, 0.0, 19.338105]], "positions": [[-0.0, 2.316042, 7.0], [-0.0, 0.0, 8.276036], [-0.0, 0.0, 11.062069], [-0.0, 2.316042, 12.338105]]}}, "alignment": "type II, with electrons in InSe and holes in WSeS, 1.85 eV apart", "barriers_from_first_into_second_eV": {"electron": -0.056, "hole": 0.541}, "stack": {"principal_strains": [[0.0156, 0.0156], [-0.0149, -0.0149]], "spacing_A": 3.42, "rigid_binding_meV_per_A2": 14.41, "rise_of_second_sheet_by_the_dipole_eV": 0.001, "before_relaxing": {"symbols": ["S", "W", "Se", "S", "W", "Se", "S", "W", "Se", "S", "W", "Se", "S", "W", "Se", "S", "W", "Se", "S", "W", "Se", "S", "W", "Se", "S", "W", "Se", "S", "W", "Se", "S", "W", "Se", "S", "W", "Se", "S", "W", "Se", "Se", "In", "In", "Se", "Se", "In", "In", "Se", "Se", "In", "In", "Se", "Se", "In", "In", "Se", "Se", "In", "In", "Se", "Se", "In", "In", "Se", "Se", "In", "In", "Se", "Se", "In", "In", "Se", "Se", "In", "In", "Se"], "cell": [[11.855528, 0.0, 0.0], [-5.927764, 10.267187, 0.0], [0.0, 0.0, 25.907487]], "positions": [[-1.367945, 8.161097, 10.230382], [-2.735891, 9.477404, 8.700609], [-1.367945, 8.161097, 7.0], [1.823927, 7.371314, 10.230382], [0.455982, 8.68762, 8.700609], [1.823927, 7.371314, 7.0], [5.0158, 6.58153, 10.230382], [3.647855, 7.897836, 8.700609], [5.0158, 6.58153, 7.0], [8.207673, 5.791746, 10.230382], [6.839728, 7.108053, 8.700609], [8.207673, 5.791746, 7.0], [-0.455982, 5.001963, 10.230382], [-1.823927, 6.318269, 8.700609], [-0.455982, 5.001963, 7.0], [2.735891, 4.212179, 10.230382], [1.367946, 5.528486, 8.700609], [2.735891, 4.212179, 7.0], [5.927764, 3.422395, 10.230382], [4.559819, 4.738702, 8.700609], [5.927764, 3.422395, 7.0], [9.119637, 2.632612, 10.230382], [7.751691, 3.948918, 8.700609], [9.119637, 2.632612, 7.0], [0.455982, 1.842828, 10.230382], [-0.911964, 3.159135, 8.700609], [0.455982, 1.842828, 7.0], [3.647855, 1.053044, 10.230382], [2.279909, 2.369351, 8.700609], [3.647855, 1.053044, 7.0], [6.839728, 0.263261, 10.230382], [5.471782, 1.579567, 8.700609], [6.839728, 0.263261, 7.0], [4.103837, 9.740664, 10.230382], [8.663655, 0.789784, 8.700609], [4.103837, 9.740664, 7.0], [-4.559818, 8.950881, 10.230382], [0.0, 0.0, 8.700609], [-4.559818, 8.950881, 7.0], [-1.665921, 5.873993, 18.907487], [-3.641843, 7.014792, 17.631451], [-3.641843, 7.014792, 14.845418], [-1.665921, 5.873993, 13.569382], [2.285921, 5.873993, 18.907487], [0.31, 7.014792, 17.631451], [0.31, 7.014792, 14.845418], [2.285921, 5.873993, 13.569382], [6.237764, 5.873993, 18.907487], [4.261843, 7.014792, 17.631451], [4.261843, 7.014792, 14.845418], [6.237764, 5.873993, 13.569382], [0.31, 2.451597, 18.907487], [-1.665921, 3.592396, 17.631451], [-1.665921, 3.592396, 14.845418], [0.31, 2.451597, 13.569382], [4.261843, 2.451597, 18.907487], [2.285921, 3.592396, 17.631451], [2.285921, 3.592396, 14.845418], [4.261843, 2.451597, 13.569382], [8.213685, 2.451597, 18.907487], [6.237764, 3.592396, 17.631451], [6.237764, 3.592396, 14.845418], [8.213685, 2.451597, 13.569382], [-3.641843, 9.296389, 18.907487], [0.31, 0.17, 17.631451], [0.31, 0.17, 14.845418], [-3.641843, 9.296389, 13.569382], [0.31, 9.296389, 18.907487], [4.261843, 0.17, 17.631451], [4.261843, 0.17, 14.845418], [0.31, 9.296389, 13.569382], [4.261843, 9.296389, 18.907487], [8.213685, 0.17, 17.631451], [8.213685, 0.17, 14.845418], [4.261843, 9.296389, 13.569382]]}, "relaxed": {"symbols": ["S", "W", "Se", "S", "W", "Se", "S", "W", "Se", "S", "W", "Se", "S", "W", "Se", "S", "W", "Se", "S", "W", "Se", "S", "W", "Se", "S", "W", "Se", "S", "W", "Se", "S", "W", "Se", "S", "W", "Se", "S", "W", "Se", "Se", "In", "In", "Se", "Se", "In", "In", "Se", "Se", "In", "In", "Se", "Se", "In", "In", "Se", "Se", "In", "In", "Se", "Se", "In", "In", "Se", "Se", "In", "In", "Se", "Se", "In", "In", "Se", "Se", "In", "In", "Se"], "cell": [[11.855528, 0.0, 0.0], [-5.927764, 10.267187, 0.0], [0.0, 0.0, 26.027772]], "positions": [[-1.369286, 8.160655, 10.21454], [-2.736894, 9.474384, 8.695048], [-1.367655, 8.159285, 7.015227], [1.822917, 7.376038, 10.210065], [0.454883, 8.690209, 8.697117], [1.820022, 7.371449, 7.012573], [5.010081, 6.585979, 10.206851], [3.644258, 7.897956, 8.688979], [5.014056, 6.579206, 7.010195], [8.207052, 5.789603, 10.211879], [6.837618, 7.103916, 8.69237], [8.209395, 5.79087, 7.012307], [-0.45151, 4.998189, 10.208952], [-1.822992, 6.317186, 8.698656], [-0.453509, 5.005921, 7.01203], [2.737273, 4.207201, 10.210779], [1.369977, 5.528679, 8.697153], [2.737754, 4.213709, 7.012138], [5.930462, 3.423358, 10.214067], [4.559922, 4.738531, 8.698026], [5.927231, 3.423063, 7.01455], [9.128977, 2.63364, 10.196549], [7.752875, 3.949275, 8.694575], [9.119871, 2.636876, 7.004346], [0.456824, 1.834602, 10.188259], [-0.908452, 3.160483, 8.685968], [0.459368, 1.84469, 7.001197], [3.645045, 1.048124, 10.208316], [2.283091, 2.367919, 8.690152], [3.649697, 1.050265, 7.010987], [6.843729, 0.27144, 10.205864], [5.470897, 1.580871, 8.69647], [6.835008, 0.263977, 7.009037], [4.102328, 9.746847, 10.185177], [8.662064, 0.793918, 8.683695], [4.099816, 9.73921, 7.0], [-4.569821, 8.948122, 10.197144], [-0.000977, -0.002141, 8.67812], [-4.556959, 8.945507, 7.005605], [-1.66626, 5.873822, 19.0256], [-3.642782, 7.014309, 17.715867], [-3.640458, 7.014289, 14.931426], [-1.669331, 5.875798, 13.618836], [2.286549, 5.873483, 19.026641], [0.310081, 7.013172, 17.71509], [0.309361, 7.014163, 14.929778], [2.287306, 5.872049, 13.619254], [6.236931, 5.874069, 19.026906], [4.261634, 7.014506, 17.717131], [4.262345, 7.009373, 14.93495], [6.24028, 5.8726, 13.620727], [0.311351, 2.452777, 19.024791], [-1.667464, 3.591117, 17.717148], [-1.670438, 3.593878, 14.933802], [0.307894, 2.459682, 13.635178], [4.262124, 2.452303, 19.027772], [2.288519, 3.593115, 17.715788], [2.29203, 3.59543, 14.933363], [4.262543, 2.455312, 13.617764], [8.211433, 2.45212, 19.025974], [6.235898, 3.593565, 17.715421], [6.232946, 3.593339, 14.933593], [8.2046, 2.449796, 13.627861], [-3.640395, 9.296467, 19.02461], [0.308951, 0.16982, 17.718322], [0.311793, 0.170847, 14.935388], [-3.634379, 9.301628, 13.62764], [0.309387, 9.295283, 19.024793], [4.263344, 0.173132, 17.715281], [4.26564, 0.174297, 14.931772], [0.309503, 9.291604, 13.619742], [4.262009, 9.29539, 19.026939], [8.214816, 0.169529, 17.717915], [8.211149, 0.168281, 14.933646], [4.265104, 9.289802, 13.636502]]}}, "notes_on_the_results": {"warnings": ["One barrier is too near zero for this method to settle the type of alignment."]}, "run_times": ["r²SCAN+rVV10 relaxation of a free sheet in VASP, on 10×10 k-points (3 atoms): 328 s on 16 vCPUs (Intel Xeon).", "r²SCAN and HSE06 bands of a free sheet in VASP, on 18×18 k-points (3 atoms): 591 s on 16 vCPUs (AMD EPYC).", "r²SCAN bands of a free sheet with spin–orbit coupling in VASP, on 36×36 k-points (3 atoms): 524 s on 16 vCPUs (AMD EPYC).", "r²SCAN+rVV10 relaxation of a free sheet in VASP, on 8×8 k-points (4 atoms): 367 s on 16 vCPUs (AMD EPYC).", "r²SCAN and HSE06 bands of a free sheet in VASP, on 12×12 k-points (4 atoms): 353 s on 16 vCPUs (AMD EPYC).", "r²SCAN bands of a free sheet with spin–orbit coupling in VASP, on 24×24 k-points (4 atoms): 667 s on 16 vCPUs (AMD EPYC).", "r²SCAN+rVV10 search for the stack's spacing in VASP, on 2×2 k-points (75 atoms): 2,077 s on 60 vCPUs (AMD EPYC).", "r²SCAN+rVV10 relaxation of the stack in VASP, on 2×2 k-points (75 atoms): 1,491 s on 60 vCPUs (Intel Xeon).", "r²SCAN+rVV10 energy and dipole of the stack in VASP, on 2×2 k-points (75 atoms): 727 s on 60 vCPUs (Intel Xeon).", "r²SCAN+rVV10 energy and dipole of the stack's lower sheet in VASP, on 2×2 k-points (39 atoms): 324 s on 60 vCPUs (Intel Xeon).", "r²SCAN+rVV10 energy and dipole of the stack's upper sheet in VASP, on 2×2 k-points (36 atoms): 414 s on 60 vCPUs (AMD EPYC)."]}